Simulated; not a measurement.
{"material": "Hf0.5Zr0.5O2 with Ga on 6.25% of the cation sites and compensating vacancies on 1.56% of the O sites, as a (111) film at -2% biaxial strain", "wanted": "its permittivity, stiffness and piezoelectric constants", "series": ["Hf0.5Zr0.5O2 with 2 X on cation sites and 1 anion vacancy, in a cell of 32 formula units, as a (111) film at -2% strain: the element X changes", "Hf0.5Zr0.5O2 with 2 Ga on cation sites and 1 anion vacancy, in a cell of 32 formula units, as a (111) film: the strain changes", "Fluorite oxides with 2 Ga on cation sites and 1 anion vacancy, in a cell of 32 formula units, as a (111) film at -2% strain: the host changes", "Hf0.5Zr0.5O2 with 2n Ga on cation sites and n anion vacancies, in a cell of 32 formula units, as a (111) film at -2% strain: the number n changes"], "method": "Plane-wave PAW DFT in our DFT code, at 0 K, in a neutral periodic cell of 32 formula units, Hf15Zr15Ga2O63, with a smooth cutoff centred at 570 eV (510 in HSE06). Structures were searched with the learned potential PET-MAD, and relaxed on the forces of r²SCAN+rVV10. The cations are in one fixed quasi-random arrangement. Vacancies and guest anions are on the lowest sites that a search of each stress-free phase found. The search for the tetragonal phase leans against forms in which Hf and Zr lose their eighth bond, so such a form can lie lower. The film is a bulk cell with no surfaces, whose plane is held at this strain from the same composition's stress-free polar phase (positive is tensile). It can stretch and shear out of that plane. The other phases are clamped to that plane, each in the lowest of the orientations that fit it best. One that wasn't found may last in an orientation that fits less well. Values in r²SCAN, PBEsol and LDA are each relaxed again in that functional, on its own lattice. Gaps are between the last filled and the first empty level on four k-points that include Γ, after a search for lower electronic states, and HSE06's are on the r²SCAN+rVV10 structures. Optical permittivities and Born charges are by perturbation theory, on k-points that our DFT code refines. The ions' harmonic response, the stiffness and the Berry phases are by finite differences on the k-point (¼, ¼, ¼).", "definitions": "Permittivities are relative and at fixed strain, stiffnesses are at fixed field, and piezoelectric constants are the proper ones. All are those of one domain, with no part from moving walls, hopping defects or a change of phase. Axes 1, 2 and 3 are x, y and z, which lie along or near each cell's a, b and c. In the polar phase a is the long axis, and c points along the polarisation as counted from the fluorite structure. The tetragonal phase has a cell like the fluorite's, and its fourfold axis is that of its largest shift, which is usually a. d33f is along the normal of the film, with the plane across it clamped. A mean is a third of the trace. Stiffnesses are the slopes of the stress in the strained state, and C13 is that of σ3. The effective polar frequency is that at which one vibration with all the Born charges' strength would give the ions' part of the permittivity. The shifts are means along axis 3, for a field or a strain along it, and linearity is tested only there. Coordinations are Hoppe's effective ones.", "known_errors": ["Mean errors of r²SCAN+rVV10 against measurements at room temperature, with marks that were set beforehand: monoclinic and polar fluorites' static permittivity, 17% on 4 values (mark 25%); bulk yttria-stabilised zirconia's static permittivity, 21% on 4 values (mark 20%) and 44% on 1 change with doping, which misses; doped tetragonal and cubic films' static permittivity, 41% on 6 values (mark 25%), which misses; yttria-stabilised zirconia's optical permittivity, 9% on 1 value (mark 10%).", "For HfO2 and its alloys alone, the sizes were off by these amounts: static permittivity −31 to +145% (8 values).", "For ZrO2 and its alloys alone, the sizes were off by these amounts: static permittivity −11 to +27% (6 values); optical permittivity +9% (1 value).", "Laboratories differ by up to about half on these permittivities. Stiffnesses, piezoelectric constants, strained films and uncompensated vacancies weren't checked against measurements.", "Against denser k-meshes, in one or two doped cells, the semilocal permittivities, stiffnesses and e33 moved by 0.2% at most, and the shears' e by under 2%, but the one k-point splits tetragonal HfO2's two equal principal values by up to 6%.", "In 16 polar cells VASP, along our DFT code's patterns of shifts, differed on average by 2.9% in the ions' part of ε33, 3.7% in e33 and 0.6% in C33.", "In 3 doped hafnias, the standard deviation between two or three quasi-random arrangements was 0 to 2% in the monoclinic phase's mean static permittivity, 1 to 5% in the polar one's, 18 to 39% in the tetragonal one's and 7 to 43% in e33.", "In 5 doped zirconias, the standard deviation between two or three quasi-random arrangements was 0 to 1% in the monoclinic phase's mean static permittivity, 1 to 10% in the polar one's, 2 to 7% in the tetragonal one's and 3 to 32% in e33."], "doubts": ["Some of these results are doubtful; see the notes after them."], "phases": {"polar orthorhombic (Pca2₁)": {"not_found": "It relaxed to a structure nearer to the tetragonal phase. It ended 0.26 Å rms from the pure tetragonal phase, with 0 atoms over 0.7 Å from its sites, and 22% of the way to the polar phase."}, "tetragonal (P4₂/nmc)": {"orientation": "It has its fourfold axis at about 55° to the film's normal.", "mean_static_permittivity": {"r²SCAN+rVV10": 34.8, "r²SCAN": 29.4, "PBEsol": 29.0, "LDA": 34.7}, "static_permittivity_normal_to_the_film": {"r²SCAN+rVV10": 39.9, "r²SCAN": 24.0, "PBEsol": 25.2, "LDA": 44.2}, "static_permittivity's_principal_values": {"r²SCAN+rVV10": [18.7, 38.4, 47.4], "r²SCAN": [18.0, 26.3, 44.0], "PBEsol": [19.1, 27.3, 40.5], "LDA": [19.7, 33.1, 51.3]}, "mean_optical_permittivity": {"r²SCAN+rVV10": 4.82, "r²SCAN": 4.74, "PBEsol": 5.19, "LDA": 5.26}, "gap_eV": {"r²SCAN+rVV10": 4.55, "r²SCAN": 4.47, "PBEsol": 3.9, "LDA": 4.03, "HSE06": 5.69}, "lattice_constants_A": {"r²SCAN+rVV10": [5.176, 5.063, 5.079], "r²SCAN": [5.254, 5.089, 5.104], "PBEsol": [5.21, 5.075, 5.09], "LDA": [5.101, 5.017, 5.033]}, "share_of_Hf_and_Zr_with_eight_bonds_of_those_that_vacancies_allow": {"r²SCAN+rVV10": 0.46, "r²SCAN": 0.3, "PBEsol": 0.27, "LDA": 0.5}, "no_value": {"r²SCAN+rVV10": "It's unstable against some strain, so nothing that rests on its stiffness is given."}, "what_explains_them_in_r²SCAN+rVV10": {"angles_deg": [87.1, 88.3, 88.1], "volume_per_cation_site_A3": 33.2, "density_g_per_cm3": 8.116, "by_element": {"Ga": {"coordination": 4.1, "bond_A": 1.889, "bader_charge_e": 2.01, "mean_born_charge_e": 3.38, "shift_against_O_pm_per_MV_per_cm": 1.89}, "Hf": {"coordination": 6.3, "bond_A": 2.117, "bader_charge_e": 2.73, "mean_born_charge_e": 5.18, "shift_against_O_pm_per_MV_per_cm": 1.85}, "Zr": {"coordination": 6.6, "bond_A": 2.144, "bader_charge_e": 2.69, "mean_born_charge_e": 5.3, "shift_against_O_pm_per_MV_per_cm": 1.83}, "O": {"coordination": 3.2, "bond_A": 2.116, "bader_charge_e": -1.35, "mean_born_charge_e": -2.6}}, "mean_stress_in_the_plane_GPa": -1.0, "anions'_mean_tetragonal_shift_along_a_b_c_A": [0.3, 0.0, 0.03], "vacancies'_and_guest_anions'_sites": [{"what": "anion vacancy", "bonded_sites": ["Ga", "Hf", "Hf", "Hf"], "nearest_dopant_A": 2.4}], "effective_polar_frequency_per_cm": 234, "ions'_part_of_the_permittivity_33": {"linear": 41.1, "between fields of ±1 MV/cm": 42.3}}}, "monoclinic (P2₁/c)": {"orientation": "It has its long axis (when stress-free) at about 55° to the film's normal, its twofold axis at about 55° to the film's normal and the normal within its acute angle.", "mean_static_permittivity": {"r²SCAN+rVV10": 22.5, "r²SCAN": 21.5, "PBEsol": 22.2}, "static_permittivity_normal_to_the_film": {"r²SCAN+rVV10": 20.0, "r²SCAN": 19.5, "PBEsol": 20.3}, "static_permittivity's_principal_values": {"r²SCAN+rVV10": [16.2, 22.0, 29.3], "r²SCAN": [15.8, 21.2, 27.6], "PBEsol": [16.6, 21.7, 28.2]}, "mean_optical_permittivity": {"r²SCAN+rVV10": 4.67, "r²SCAN": 4.64, "PBEsol": 5.07}, "gap_eV": {"r²SCAN+rVV10": 4.32, "r²SCAN": 4.37, "PBEsol": 3.86, "HSE06": 5.49}, "lattice_constants_A": {"r²SCAN+rVV10": [5.032, 5.319, 5.15], "r²SCAN": [5.045, 5.347, 5.169], "PBEsol": [5.029, 5.324, 5.15]}, "no_value": {"LDA": "It relaxed to a structure nearer to the tetragonal phase. It ended 0.30 Å rms from the pure tetragonal phase, with 0 atoms over 0.7 Å from its sites, and 25% of the way to the monoclinic phase."}, "what_explains_them_in_r²SCAN+rVV10": {"angles_deg": [83.8, 89.1, 86.8], "volume_per_cation_site_A3": 34.2, "density_g_per_cm3": 7.879, "by_element": {"Ga": {"coordination": 4.8, "bond_A": 1.948, "bader_charge_e": 2.0, "mean_born_charge_e": 3.42, "shift_against_O_pm_per_MV_per_cm": 0.82}, "Hf": {"coordination": 6.3, "bond_A": 2.109, "bader_charge_e": 2.72, "mean_born_charge_e": 5.16, "shift_against_O_pm_per_MV_per_cm": 0.97}, "Zr": {"coordination": 6.2, "bond_A": 2.117, "bader_charge_e": 2.69, "mean_born_charge_e": 5.26, "shift_against_O_pm_per_MV_per_cm": 1.05}, "O": {"coordination": 3.2, "bond_A": 2.105, "bader_charge_e": -1.35, "mean_born_charge_e": -2.59}}, "mean_stress_in_the_plane_GPa": -2.6, "vacancies'_and_guest_anions'_sites": [{"what": "anion vacancy", "bonded_sites": ["Ga", "Hf", "Zr"], "nearest_dopant_A": 2.1}], "effective_polar_frequency_per_cm": 303, "ions'_part_of_the_permittivity_33": {"linear": 23.6, "between fields of ±1 MV/cm": 23.7}}}}, "changes": {"from": "Hf0.5Zr0.5O2 with Ga on 6.25% of the cation sites and compensating vacancies on 1.56% of the O sites, as a (111) film at 0% biaxial strain", "the tetragonal phase's static permittivity normal to the film, with its fourfold axis at about 55° to the film's normal": {"r²SCAN+rVV10": -10.1, "r²SCAN": -21.3, "PBEsol": -32.1, "LDA": 4.3, "methods_agree_on_the_sign": "no", "note": "In at least one method the other case's tetragonal cell is far from its pure phase."}}, "r²SCAN+rVV10_structure_of_the_tetragonal_phase": {"cell_A": [[10.347, 0.27, 0.236], [0.069, 10.123, 0.236], [0.069, 0.27, 10.154]], "fractional_positions": {"Ga": "0.9838 0.9902 0.9822; 0.2599 0.5086 0.2567", "Hf": "0.9944 0.9927 0.4897; 0.0006 0.2242 0.7465; 0.9927 0.4757 0.5008; 0.9948 0.7539 0.2239; 0.2545 0.2619 0.5076; 0.2596 0.7551 0.5033; 0.4965 0.2510 0.2533; 0.4921 0.2498 0.7505; 0.5013 0.5031 0.0006; 0.5045 0.5015 0.4969; 0.4924 0.7431 0.2448; 0.7459 0.9962 0.7482; 0.7517 0.2391 0.9903; 0.7589 0.2405 0.4918; 0.7585 0.7415 0.9908", "Zr": "0.9927 0.2261 0.2280; 0.9915 0.4780 0.9855; 0.0042 0.7456 0.7446; 0.2549 0.0049 0.2596; 0.2547 0.0045 0.7605; 0.2562 0.2621 0.0185; 0.2486 0.5023 0.7558; 0.2489 0.7524 0.0040; 0.4937 0.0001 0.0022; 0.4973 0.9995 0.5023; 0.4917 0.7466 0.7460; 0.7435 0.9933 0.2493; 0.7550 0.4977 0.2444; 0.7483 0.4999 0.7451; 0.7696 0.7402 0.4915", "O": "0.1531 0.1236 0.1303; 0.1012 0.1188 0.3733; 0.1515 0.1158 0.6237; 0.0918 0.0915 0.8714; 0.0946 0.3653 0.1171; 0.1621 0.4153 0.3862; 0.0963 0.3545 0.6208; 0.1504 0.3564 0.8681; 0.1544 0.6317 0.1626; 0.1505 0.6086 0.6032; 0.1011 0.6080 0.8753; 0.0841 0.8667 0.0801; 0.1519 0.8428 0.3451; 0.0972 0.8563 0.5936; 0.1650 0.8387 0.8333; 0.4008 0.1346 0.1316; 0.3496 0.1237 0.3819; 0.3998 0.1298 0.6302; 0.3463 0.1270 0.8825; 0.3444 0.3873 0.1462; 0.4163 0.3606 0.4025; 0.3446 0.3722 0.6391; 0.4035 0.3740 0.8929; 0.4048 0.6420 0.1092; 0.3516 0.6186 0.3671; 0.3989 0.6306 0.6177; 0.3518 0.6220 0.8697; 0.3394 0.8820 0.1243; 0.4025 0.8714 0.3808; 0.3484 0.8779 0.6231; 0.4018 0.8748 0.8823; 0.6530 0.1489 0.1437; 0.6017 0.1435 0.3926; 0.6535 0.1520 0.6439; 0.5938 0.1475 0.8950; 0.5899 0.4047 0.1598; 0.6670 0.3994 0.4049; 0.5864 0.4062 0.6590; 0.6591 0.3993 0.9055; 0.6534 0.6444 0.1352; 0.6095 0.6411 0.3813; 0.6522 0.6495 0.6329; 0.6021 0.6445 0.8854; 0.5816 0.9040 0.1634; 0.6593 0.8949 0.4126; 0.5868 0.9074 0.6649; 0.6589 0.9004 0.9105; 0.8991 0.1024 0.1044; 0.8509 0.1169 0.3627; 0.9003 0.1183 0.6123; 0.8432 0.1251 0.8571; 0.8435 0.3602 0.1212; 0.9114 0.3573 0.3683; 0.8457 0.3730 0.6152; 0.9001 0.3626 0.8633; 0.9028 0.6127 0.1111; 0.8835 0.6172 0.3649; 0.9027 0.6166 0.6179; 0.8531 0.6213 0.8633; 0.8340 0.8523 0.1363; 0.9048 0.8694 0.3690; 0.8465 0.8693 0.6259; 0.9040 0.8707 0.8738"}}, "notes_on_the_results": {"doubts": ["In every method the tetragonal cell has distorted with the cell's own period, and only 27 to 50% of the Hf and Zr that could have eight bonds keep them. That can halve its permittivity.", "In r²SCAN+rVV10 the tetragonal cell would deform if it were wholly free, so its permittivity is only that of a held cell. The other methods weren't tested for that.", "In every method the monoclinic cell lies 35 to 42% of the way from the pure phase to the tetragonal phase, so its permittivity can be far from an undistorted one's."]}, "run_times": ["one phase's search with PET-MAD, and its r²SCAN+rVV10 relaxations in our DFT code, 3 runs (95 atoms): 739 to 1,021 s each on 4 vCPUs (AMD EPYC).", "one phase's search with PET-MAD, and its r²SCAN+rVV10 relaxations in our DFT code, 3 runs (95 atoms): 730 to 1,269 s each on 8 vCPUs (AMD EPYC).", "one phase's r²SCAN+rVV10 relaxations in our DFT code as a clamped film, with starts and steps from PET-MAD, 3 runs (95 atoms): 230 to 1,367 s each on 8 vCPUs (AMD EPYC).", "r²SCAN+rVV10 relaxations and responses to fields and strains, for 2 phases, in our DFT code (95 atoms): 3,293 s on 16 vCPUs (AMD EPYC).", "the phases relaxed again in r²SCAN, in our DFT code, with steps from PET-MAD (95 atoms): 237 s on 8 vCPUs (AMD EPYC).", "r²SCAN relaxations and responses to fields and strains, for 2 phases, in our DFT code (95 atoms): 1,354 s on 16 vCPUs (AMD EPYC).", "the phases relaxed again in PBEsol, in our DFT code, with steps from PET-MAD (95 atoms): 208 s on 8 vCPUs (AMD EPYC).", "PBEsol relaxations and responses to fields and strains, for 2 phases, in our DFT code (95 atoms): 662 s on 16 vCPUs (AMD EPYC).", "the phases relaxed again in LDA, in our DFT code, with steps from PET-MAD (95 atoms): 290 s on 8 vCPUs (AMD EPYC).", "LDA relaxations and responses to fields and strains, for 1 phase, in our DFT code (95 atoms): 379 s on 16 vCPUs (AMD EPYC).", "HSE06 single points in our DFT code, with a search for lower electronic states (95 atoms): 25 s on one H200."]}